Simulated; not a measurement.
{"formula": "C14H14Mn2N2O16P2", "space_group": "P-1", "property": "relaxed structure and formation energy", "method": {"name": "r²SCAN+rVV10", "program": "dft", "known_error": "On molecular and organic crystals with hydrogen in our tests, none with a Hubbard U, it put 14 formation energies 0.1 eV per atom below their measured enthalpies, and made volumes 5% too small, on average. Its competing phases and elements may have used one too. Put on one zero, their energies agreed within 0.13 meV per atom in nine of ten, but about one magnetic run in fifty ended in another state."}, "notes": ["The hull is built from a list of measured and predicted phases of these elements, in the same method. Most of those were relaxed by a learned potential and then loosely by DFT, which in a few left the potential's cell as it was.", "In our tests the cohesive energies of 22 transition metals missed by 0.4 eV per atom on average, and a compound carries its elements' errors in proportion.", "The formation energy leaves out zero-point energy, which matters with so much hydrogen, and in our tests those of compounds rich in N–H bonds lay 0.06 to 0.19 eV per atom below their measured enthalpies.", "An organic compound can lie far above the hull and still keep, since its bonds change only over high barriers.", "The groups are judged by their atoms' distances, and leave out bonds to metals.", "A label such as H1 counts that element's sites, in the structure's order.", "Our list of phases has no other structure of this formula, so none was compared.", "Its gap is called direct or indirect in the zone of the magnetic cell, which is twice as large as the crystal's primitive cell and folds its bands.", "Without a U, the gap in r²SCAN+rVV10 of a compound with moments on an open d shell can be several times too narrow.", "r²SCAN+rVV10 can choose the wrong magnetic order, or give one to a crystal that really has none."], "structure": {"cell": {"a": 5.988, "b": 6.634, "c": 12.915, "alpha": 92.47, "beta": 95.69, "gamma": 106.72}, "sites": [["N", "2i", 0.0303, 0.2708, 0.4119], ["H", "2i", 0.0036, 0.8144, 0.206], ["H", "2i", 0.1242, 0.8151, 0.7393], ["H", "2i", 0.1753, 0.3502, 0.5664], ["H", "2i", 0.1941, 0.3562, 0.3862], ["H", "2i", 0.1939, 0.8331, 0.3649], ["H", "2i", 0.3883, 0.0764, 0.9177], ["H", "2i", 0.5069, 0.0124, 0.6847], ["Mn", "2i", 0.2211, 0.4046, 0.0377], ["C", "2i", 0.0173, 0.268, 0.515], ["C", "2i", 0.1534, 0.8272, 0.6581], ["C", "2i", 0.1905, 0.8362, 0.4483], ["C", "2i", 0.3643, 0.936, 0.6252], ["C", "2i", 0.3651, 0.4387, 0.7997], ["C", "2i", 0.3876, 0.9423, 0.5186], ["C", "2i", 0.4151, 0.4797, 0.2584], ["P", "2i", 0.2522, 0.9187, 0.0898], ["O", "2i", 0.129, 0.9468, 0.1877], ["O", "2i", 0.1362, 0.703, 0.0316], ["O", "2i", 0.1752, 0.3451, 0.7472], ["O", "2i", 0.2204, 0.4214, 0.2022], ["O", "2i", 0.261, 0.0977, 0.0198], ["O", "2i", 0.4014, 0.4729, 0.8982], ["O", "2i", 0.4443, 0.479, 0.3557], ["O", "2i", 0.4911, 0.0673, 0.8618]], "relaxed_in": "r²SCAN+rVV10", "before_relaxation": {"source": "a measured one from the Crystallography Open Database", "space_group": "P-1", "cell": {"a": 6.101, "b": 6.712, "c": 12.986, "alpha": 92.04, "beta": 95.79, "gamma": 107.91}, "sites": [["N", "2i", 0.0287, 0.2691, 0.4132], ["H", "2i", 0.0336, 0.8277, 0.195], ["H", "2i", 0.1378, 0.8218, 0.7265], ["H", "2i", 0.144, 0.3334, 0.5616], ["H", "2i", 0.1586, 0.3355, 0.3918], ["H", "2i", 0.2026, 0.8381, 0.3782], ["H", "2i", 0.4199, 0.077, 0.9102], ["H", "2i", 0.4867, 0.0043, 0.672], ["Mn", "2i", 0.2202, 0.4031, 0.0367], ["C", "2i", 0.0141, 0.2657, 0.5149], ["C", "2i", 0.1523, 0.8272, 0.656], ["C", "2i", 0.1926, 0.8379, 0.4492], ["C", "2i", 0.3611, 0.9352, 0.6233], ["C", "2i", 0.3694, 0.4418, 0.8003], ["C", "2i", 0.3866, 0.9421, 0.5186], ["C", "2i", 0.411, 0.4756, 0.2569], ["P", "2i", 0.2506, 0.9165, 0.0892], ["O", "2i", 0.1306, 0.9399, 0.1869], ["O", "2i", 0.1346, 0.7032, 0.0314], ["O", "2i", 0.1833, 0.3516, 0.7484], ["O", "2i", 0.2193, 0.416, 0.2013], ["O", "2i", 0.2606, 0.0958, 0.0215], ["O", "2i", 0.4052, 0.471, 0.8986], ["O", "2i", 0.4382, 0.4753, 0.3531], ["O", "2i", 0.498, 0.0693, 0.8633]]}}, "values": {"formation_energy_eV_per_atom": -0.945, "energy_above_hull_meV_per_atom": 143, "cohesive_energy_eV_per_atom": 5.14, "band_gap_eV": 0.34, "gap_is_direct": false, "least_direct_gap_eV": 0.36, "density_g_per_cm3": 2.17, "volume_Å3_per_atom": 9.75, "magnetic_order": "antiferromagnetic", "kind_of_order_is_decided_in_this_method": true, "net_moment_μB_per_formula_unit": 0.0, "covalent_groups_of_non_metals_per_formula_unit": {"C10H10N2": 1, "H2PO4": 2, "C2O4": 2}, "dimensions_of_bonding": 2, "is_polar": false, "nearest_neighbours_Å": {"H–O": 1.0, "N–H": 1.07, "H–C": 1.08, "C–O": 1.24, "C–C": 1.38, "P–O": 1.52, "Mn–O": 2.12}, "neighbours": {"N": "1 H at 1.07 Å and 2 C at 1.34 Å (C–N–C 122°)", "H1": "1 O at 1.03 Å, facing 1 O at 1.47 Å (O–H···O 167°)", "H2, H3, H5 and H7": "1 C at 1.08 to 1.09 Å", "H4": "1 N at 1.07 Å, facing 1 O at 1.58 Å (N–H···O 176°)", "H6": "1 O at 1.00 Å, facing 1 O at 1.61 Å (O–H···O 171°)", "Mn": "6 O at 2.12 to 2.23 Å [MnO₆ octahedron, angles 75 to 108°]", "C1 and C2": "1 H at 1.08 to 1.09 Å, 1 N at 1.34 Å and 1 C at 1.38 Å (N–C–C 120°)", "C3 and C4": "1 H at 1.08 Å and 2 C at 1.38 to 1.40 Å (C–C–C 120°)", "C5 and C7": "2 O at 1.24 to 1.27 Å (126 to 127° apart) and 1 C at 1.55 Å", "C6": "3 C (2 at 1.40 and 1 at 1.48 Å)", "P": "4 O at 1.52 to 1.58 Å", "O1 and O8": "1 H at 1.00 to 1.03 Å and 1 P at 1.56 to 1.58 Å", "O2": "1 P at 1.53 Å and 2 Mn at 2.14 and 2.18 Å", "O3 and O7": "1 C at 1.24 to 1.25 Å", "O4": "1 C at 1.26 Å and 1 Mn at 2.12 Å (C–O–Mn 118°)", "O5": "1 P at 1.52 Å and 1 Mn at 2.12 Å (P–O–Mn 135°)", "O6": "1 C at 1.27 Å and 2 Mn at 2.19 and 2.23 Å"}, "shortest_distances_of_other_pairs_Å": {"Mn–Mn": 3.33}, "lowest_mixture_of_other_formulas": [{"formula": "NH4HCO3", "space_group": "Pccn", "share_of_atoms": 0.4, "formation_energy_eV_per_atom": -0.965, "structure_is_from": "the Materials Project"}, {"formula": "MnPO4·H2O", "space_group": "C2/c", "share_of_atoms": 0.36, "formation_energy_eV_per_atom": -1.95}, {"formula": "C", "share_of_atoms": 0.24}], "energy_above_that_mixture_meV_per_atom": 143}, "measured": ["Measured at an unlisted temperature: a = 6.101 Å, b = 6.712 Å, c = 12.986 Å, α = 92.04°, β = 95.79° and γ = 107.91° (Duan et al., CrystEngComm, 2013; COD 7209932). The relaxed volume is 2.9% smaller. In the measured cell, the relaxed fractional coordinates put every atom but H within 0.06 Å of its measured place, and every H within 0.25 Å. A measured place of H is often rough, above all where it was found with X-rays, which hardly see H and put it too near the atom that it is bonded to."], "notes_on_the_results": {"notes": ["DFT reaches this structure both by itself and after a learned potential has taken the relaxation's first steps. No distortion of lower symmetry was looked for, except any that an order of spins or orbitals brings, so the crystal may be unstable against one.", "Through its 6 O, Mn shares edges with 2 Mn, and corners with 3 P. Through its 4 O, P shares corners with 3 Mn. That count leaves out N and C.", "The strongest bonds, judged by their lengths, form layers and separate C₁₀H₁₀N₂ groups, and the shortest contact between those is H–O at 1.58 Å. Between atoms other than H it is N–O at 2.66 Å.", "The formation energy is relative to N₂ molecules, H₂ molecules, antiferromagnetic δ-Mn (lower in r²SCAN+rVV10 than its usual form), graphite, black P (measured enthalpies usually start from red P or else from white P, which lies higher) and O₂ molecules."]}, "run_times": {"relaxation_and_ground_state": ["The learned potential PET-OMat, first guess at the structure, which DFT may not use (50 atoms): 25 s on 4 vCPUs (Intel Xeon).", "r²SCAN+rVV10 single point, 25 runs (spin-polarised): from 16 s (50 atoms, 24 k-points) to 48 s (50 atoms, 96 k-points) on 16 vCPUs (AMD EPYC), summing to 11 min.", "r²SCAN+rVV10 relaxation, 5 runs (spin-polarised): from 48 s (50 atoms, 32 k-points, 9 steps) to 1.8 min (50 atoms, 40 k-points, 14 steps) on 16 vCPUs (AMD EPYC), summing to 5.8 min.", "r²SCAN+rVV10 single point with band energies, 2 runs (100 atoms, 48 k-points, spin-polarised): 1.8 min (bands at 51 k-points) and 3.3 min (bands at 113 k-points) on 16 vCPUs (AMD EPYC).", "Together these used 5.9 vCPU-hours."]}}